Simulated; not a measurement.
{"formula": "Mg4Se3S", "space_group": "Pm-3m", "property": "electronic permittivity and Born charges", "method": {"name": "HSE06 perturbation theory, with the ions held, on the structure from r²SCAN", "program": "dft", "known_error": "In our tests of HSE06 on 19 crystals without moments, the electronic permittivity was typically 2% from the measured one, and at worst 35% too low."}, "notes": ["The indices and the reflectance, at normal incidence, hold well below the gap and above the vibrations, and the polarisability is by Clausius and Mossotti's relation.", "Tensors have x along a and y in the plane of a and b, and a Born tensor is that of the atom at its site's listed position, with a row for each direction of the field. An element's sites are numbered in the structure's order.", "The structure's stability wasn't tested in HSE06.", "The remaining notes are on the crystal's structure and ground state.", "The gap in r²SCAN is typically 20 to 30% too narrow, by our tests."], "caution": "The crystal's structure or ground state is in some doubt; see the notes after the results.", "values": {"electronic_permittivity": 5.64, "refractive_index": 2.38, "principal_refractive_indices": [2.375, 2.375, 2.375], "birefringence": 0.0, "reflectance_below_the_gap": 0.166, "electronic_polarisability_Å3_per_formula_unit": 23.0, "electronic_permittivity_tensor": [[5.64, 0, 0], [0, 5.64, 0], [0, 0, 5.64]], "born_charges_e": [{"site": "Mg1", "mean": 2.37}, {"site": "Mg2", "mean": 2.38, "tensor": [[2.33, 0, 0], [0, 2.4, 0], [0, 0, 2.4]]}, {"site": "Se", "mean": -2.31, "tensor": [[-2.36, 0, 0], [0, -2.28, 0], [0, 0, -2.28]]}, {"site": "S", "mean": -2.59}]}, "structure": {"cell": {"a": 5.41}, "sites": [["Mg", "1a", 0, 0, 0], ["Mg", "3c", 0, 0.5, 0.5], ["Se", "3d", 0.5, 0, 0], ["S", "1b", 0.5, 0.5, 0.5]], "relaxed_in": "r²SCAN", "starting_structure": "a calculated one from the Alexandria database"}, "ground_state": {"method": "r²SCAN", "program": "dft", "energy_above_hull_meV_per_atom": 24, "magnetic_order": "none"}, "notes_on_the_results": {"notes": ["The remaining notes are on the crystal's structure and ground state.", "Another structure of this formula, one from Alexandria in space group Pmn2_1, lies 16 meV per atom below the crystal."]}, "run_times": {"this_property": ["HSE06 single point (8 atoms, 32 k-points): 10 s on 16 vCPUs (AMD EPYC).", "HSE06 DFPT permittivity and Born charges with their ground state (8 atoms, 32 k-points, 32-point k-mesh for the field's response in a reduced basis, 384-point k-mesh for the sum of the electric susceptibility, 3×3×3 k-mesh for the exact exchange in that response): 3.9 min on 16 vCPUs (AMD EPYC).", "Together these used 64 vCPU-minutes."]}}